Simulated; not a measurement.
{"formula": "K4P3", "space_group": "Cmcm", "property": "optical response and colour of a metal", "method": {"name": "r²SCAN+rVV10", "program": "dft", "known_error": "In our tests on 21 metals, its reflectance near 633 nm missed the measured one by 4 percentage points in the median, but by 19 to 28 in copper, TiN and AuAl₂, and in an earlier test by 38 in VN."}, "notes": ["The spectrum is that of independent particles, without local fields or spin–orbit coupling. The free electrons' damping isn't calculated, but taken as 0.1 eV. The transitions between bands are smeared by 0.1 eV, and their lifetimes, which would smooth peaks and dips, are left out.", "A reflectance is a flat surface's at normal incidence, and the colour is that of its mirror reflection in daylight. They and ε are means over polarisations. The film is free-standing and has that mean ε, and the sunlight is AM1.5G. The sphere is far smaller than the wavelength, and a value for a range is a mean over photon energy. The dip is the lowest clear local minimum from 390 to 750 nm, and its place is only rough.", "The lowest plasmon is taken as the first energy at which ε₁ rises through zero with an ε₂ under 2, or under 5 if that zero is sharp. The strongest peak of energy loss can lie far higher."], "structure": {"cell": {"a": 4.96, "b": 11.22, "c": 14.744}, "sites": [["K", "4a", 0, 0, 0], ["K", "4c", 0, 0.0191, 0.25], ["K", "8f", 0, 0.3077, 0.1102], ["P", "4c", 0, 0.7151, 0.25], ["P", "8f", 0, 0.385, 0.6234]], "relaxed_in": "r²SCAN+rVV10", "starting_structure": "a measured one from the Crystallography Open Database"}, "values": {"unscreened_plasma_energy_of_free_electrons_eV": 1.39, "least_unscreened_plasma_energy_over_polarisations_eV": 0.34, "polarisation_of_plasmon_and_onset": "along a", "lowest_plasmon_eV": 1.08, "interband_onset_eV": 2.87, "width_of_clear_window_above_plasmon_eV": 1.79, "reflectance_percent": {"450 nm": 24, "550 nm": 16, "633 nm": 21, "650 nm": 22}, "permittivity_at_633_nm": {"ε1": 2.8, "ε2": 2.2}, "dip_in_reflectance": {"wavelength_nm": 600, "reflectance_percent": 12}, "interband_ε2": {"0.5 eV": 0.11, "0.75 eV": 0.01, "1 eV": 0.16, "1.25 eV": 0.52, "1.5 eV": 1.7, "2 eV": 1.5, "3 eV": 4.9, "5 eV": 4.7}, "colour_CIELAB": {"L*": 48, "a*": 3, "b*": -13, "C*": 14}, "sunlight_absorbed_by_an_opaque_piece_percent": 78, "daylight_through_a_10_nm_film_percent": 84, "width_of_hyperbolic_range_eV": 0.72, "absorption_of_a_small_sphere_in_water_um2_per_um3": {"400 to 700 nm": 6.1, "700 to 1350 nm": 2.3}, "mean_interband_ε2_from_800_to_2500_nm": 0.42}, "ground_state": {"method": "r²SCAN+rVV10", "program": "dft", "energy_above_hull_meV_per_atom": 6, "magnetic_order": "none"}, "notes_on_the_results": {"notes": ["The free electrons' plasma energy is 1.39 eV (2.2 along a, 0.3 along b and 0.8 along c). The plasmon is given for light polarised along a, where the crystal conducts best. With the transitions between bands, the lowest plasmon lies at 1.08 eV, where that polarisation's ε₁ rises through zero and ε₂, with the free electrons' part, is 0.53. By axis, the lowest plasmons are: 1.08 eV along a, none under 8 eV (a zero at 5.51 eV is too damped) along b and 2.00 eV (a zero at 0.27 eV is too damped) along c.", "Up to 8 eV, the mean ε₂ of the transitions between bands has local peaks of 4.9 at 1.8 eV, 5.4 at 3.6 eV and 6.7 at 5.4 eV. For light polarised along a, the ε₂ of the transitions between bands first reaches 1 at 2.87 eV. It stays under 1 from the plasmon up to 2.87 eV, which is a clear window of 1.79 eV.", "At 633 nm, by axis, ε is 2.5 + 0.23i along a, 6.7 + 0.53i along b and −0.74 + 5.9i along c. Depending on the polarisation, it reflects 5% along a, 20% along b and 37% along c, a contrast of 31 points by the unrounded values.", "Between 0.5 and 5 eV, a small sphere of it in water absorbs with its most prominent peak at 0.81 eV, where its cross-section for each volume is 31 μm² per μm³ and ε is −3.5 + 0.93i for the polarisation that absorbs most. The sphere's plasmon needs ε₁ near −3.5 and a small ε₂.", "From 0.3 eV, the lowest energy that is looked at, to 1.02 eV the crystal is hyperbolic: ε₁ is negative for one polarisation and positive for another, and in both larger in size than ε₂. The loss matters least at 0.64 eV, where ε is −8.1 + 1.9i along a, 4.6 + 0.05i along b and 7.2 + 0.25i along c. Its upper end is set by the negative ε₁, and just beyond it ε is −0.46 + 0.54i along a."]}, "run_times": {"this_property": ["r²SCAN+rVV10 single point with independent-particle optics (14 atoms, 160 k-points, 111 empty bands): 15 min on 16 vCPUs (AMD EPYC)."]}}